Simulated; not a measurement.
{"formula": "CaYRh2In4", "space_group": "Amm2", "property": "plasma frequency and Fermi velocity", "method": {"name": "r²SCAN", "program": "The DFT code and BoltzTraP2 26.3.1", "known_error": "In our tests on 28 metals, its plasma frequencies missed the measured ones by 13% in the median and were mostly too high, most of all in the magnets Fe and FeSn, at 1.7 and 2.6 times the measured."}, "notes": ["BoltzTraP2 interpolated the bands from 560 irreducible k-points. The sums over the Fermi surface are at 300 K, without spin–orbit coupling. The plasma frequency is Drude's, unscreened. All electrons are taken to have one mean free path λ, which isn't calculated. Correlations that make electrons heavier are left out."], "values": {"plasma_frequency_eV": 4.17, "rms_fermi_velocity_1e5_m_per_s": 5.54, "resistivity_times_mean_free_path_1e-16_ohm_m2": 16.4, "lowest_plasma_frequency_eV": 3.83, "highest_plasma_frequency_eV": 4.41, "resistivity_times_mean_free_path_along_best_axis_1e-16_ohm_m2": 14.2, "resistivity_times_mean_free_path_along_worst_axis_1e-16_ohm_m2": 20.6}, "structure": {"cell": {"a": 7.898, "b": 4.35, "c": 10.176}, "sites": [["Ca", "2a", 0, 0, 0], ["Y", "2b", 0.5, 0, 0.1321], ["Rh", "2a", 0, 0, 0.2812], ["Rh", "2b", 0.5, 0, 0.8489], ["In", "4c", 0.1978, 0, 0.7125], ["In", "4c", 0.3006, 0, 0.4194]], "relaxed_in": "r²SCAN", "starting_structure": "a calculated one from the Open Quantum Materials Database"}, "ground_state": {"method": "r²SCAN", "program": "dft", "energy_above_hull_meV_per_atom": 4, "magnetic_order": "none"}, "notes_on_the_results": {"notes": ["The plasma frequency is 4.41 eV along b, 4.25 along a and 3.83 along c, with a root mean square of 4.17. On their own k-mesh, these sums have 0.47 states per eV and atom at the Fermi level.", "The resistivity times λ is 14.2 × 10⁻¹⁶ Ω m² along b, 15.6 along a and 20.6 along c, with a harmonic mean of 16.4."]}, "run_times": {"this_property": ["r²SCAN single point with band energies (8 atoms, 240 k-points, bands at 90 k-points): 35 s on 4 vCPUs (AMD EPYC).", "r²SCAN single point with band energies, 4 runs (8 atoms, 240 k-points): from 21 s (bands at 228 k-points) to 38 s (bands at 560 k-points) on 16 vCPUs (AMD EPYC), summing to 1.8 min.", "BoltzTraP2, band interpolation and Boltzmann transport, 3 runs (8 atoms): from 4 s (5 bands, 90 irreducible k-points) to 7 s (6 bands, 560 irreducible k-points) on 4 vCPUs (AMD EPYC), summing to 16 s.", "Together these used 32 vCPU-minutes."]}}